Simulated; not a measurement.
{"formula": "CsK2VCl6", "space_group": "R3", "property": "refractive index and optical absorption", "method": {"name": "r²SCAN+U+rVV10 by independent particles, moved to HSE06's gap, without excitons, local fields, phonons or spin–orbit coupling", "program": "dft", "known_error": "We have no test on magnets, and in our tests on 54 other crystals with direct gaps over 1.2 eV, it missed the refractive index measured below the gap by 3% on average."}, "notes": ["In a magnet one shift for all transitions is crude, and those within an ion's own shell, which colour many such crystals, are missing.", "The onsets share the error of HSE06's gap. In our tests on 44 magnetic insulators of 3d metals, HSE06 missed the measured gap, mostly an edge of absorption, by 0.7 eV on average, and was usually too wide.", "Coordinates of k are in the reciprocal axes of the conventional cell.", "The remaining notes are on the crystal's structure and ground state.", "In our tests on five chlorides and bromides, the gap in r²SCAN with a U was up to 1.5 eV too narrow.", "r²SCAN+U+rVV10 can choose the wrong magnetic order, or give one to a crystal that really has none."], "caution": "Some of these results are doubtful; see the notes after them.", "structure": {"cell": {"a": 7.577, "c": 19.293}, "sites": [["Cs", "3a", 0, 0, 0], ["K", "3a", 0, 0, 0.2018], ["K", "3a", 0, 0, 0.7183], ["V", "3a", 0, 0, 0.5116], ["Cl", "9b", -0.0013, 0.7452, 0.5865], ["Cl", "9b", 0.076, 0.3938, 0.1098]], "relaxed_in": "r²SCAN+U+rVV10 (U = 1 eV on V)", "starting_structure": "a calculated one from the Alexandria database"}, "values": {"refractive_index_at_long_wavelengths": 1.62, "electronic_permittivity": 2.64, "refractive_index_at_589_nm": 1.65, "birefringence_at_long_wavelengths": 0.006, "birefringence_at_589_nm": 0.006, "abbe_number": 32, "onset_of_direct_absorption_at_1_per_μm_eV": 3.25, "onset_above_band_gap_eV": 0.11, "onset_of_direct_absorption_at_10_per_μm_eV": 4.5, "direct_absorption_at_589_nm_per_μm": 0, "efficiency_of_an_ideal_solar_cell_0.5_μm_thick_by_direct_absorption_percent": 0.4}, "ground_state": {"method": "r²SCAN+U+rVV10", "program": "dft", "energy_above_hull_meV_per_atom": 84, "magnetic_order": "ferromagnetic", "kind_of_order_is_decided_in_this_method": false}, "notes_on_the_results": {"notes": ["Every transition is moved up by 1.48 eV, which makes the least direct gap 3.21 eV, as in HSE06. The band gap in HSE06 is 3.14 eV, and without phonons nothing is absorbed between the two.", "The transition across r²SCAN+U+rVV10's least direct gap, at the zone-boundary point k = (0, 0, 1.5), is forbidden or nearly so: its Kane energy 2|p|²/m is under 0.01 eV. No transition at that point up to 3.0 eV higher has a mean Kane energy of 1 eV.", "Some polarisation reaches 1 per μm at 3.23 eV, but from 3.31 to 4.12 eV none does, and only at 4.15 eV do they all. By axis, it is first reached at 4.15 eV across c and 3.23 eV along c. In between, the strongest absorption falls back to 0.00 per μm, at 3.48 eV.", "Up to 10 eV, the mean ε₂, smoothed by 0.1 eV, has 6 peaks, of which the lowest in energy and the most prominent are 0.86 at 4.7 eV, 2.0 at 6.1 eV, 2.6 at 7.0 eV and 2.2 at 8.4 eV.", "Sunlight (AM1.5G) offers 1.2 mA/cm² above the band gap of 3.14 eV, of which a film 500 nm thick on a mirror, with no reflection at its front, absorbs 0.2 by direct transitions. With only the radiative loss of a perfect absorber with that gap, a film's efficiency would be 0.4%.", "A weaker band lies below the main absorption, and the onset at 1 per μm may be either's.", "The remaining notes are on the crystal's structure and ground state.", "The magnetic order is undecided, since the lowest states are too close to rank with confidence. The spins lie 7.6 Å or more apart and hardly couple, so they would be paramagnetic at all but the lowest temperatures.", "The gap depends on the order: in r²SCAN+U+rVV10 and on the same k-points, another state, with opposed spins and no net moment, has a gap that is 0.05 eV wider."]}, "run_times": {"this_property": ["HSE06 single point with band energies (10 atoms, 3×3×3 k-mesh, bands at 3 k-points, spin-polarised): 75 s on 16 vCPUs (Intel Xeon).", "r²SCAN+U+rVV10 single point with independent-particle optics (10 atoms, 128 k-points, 103 bands, k·p interpolation between the k-points, spin-polarised): 24 s on 16 vCPUs (Intel Xeon).", "r²SCAN+U+rVV10 single point with independent-particle optics (10 atoms, 128 k-points, 1 k-point for the optics, 25 empty bands, spin-polarised): 39 s on 16 vCPUs (Intel Xeon).", "Together these used 37 vCPU-minutes."]}}